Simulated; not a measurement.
{"film": "amorphous Ga–Zn oxide (Ga:Zn = 5:1)", "defect": "two H in an oxygen vacancy", "method": "Plane-wave PAW DFT in VASP 6.6.1, with the potentials In_d, Ga_d_GW, Zn, O and H, at 450 eV, in a periodic amorphous cell of about 72 metal atoms, made self-consistent at the one k-point (¼, ¼, ¼). Each run begins with a rough one in PBEsol, which in a charged cell gives a BRMIX warning, as it starts from neutral atoms. Every run is a single point at a structure that r²SCAN relaxed in our DFT code, in a cell that a learned potential had quenched. A defect's structure is a minimum from a search about one site. It needn't be the lowest there, nor its charge the stable one. The cell has one defect for about 100 O, and a uniform background cancels any charge. Its O are matched to the perfect film's by the least movement, which also names any vacant site, and a distance from the defect is from the nearest of that site and its H. r²SCAN and LAK are meta-GGAs, and HSE06 is a screened hybrid. A hyperfine coupling, as ESR or ENDOR sees it, is between the cell's one unpaired electron and a nucleus, with the atoms at rest, scalar relativity and no spin–orbit coupling. It has an isotropic (Fermi contact) part and a dipolar one, and its principal values include both. The core's polarisation is included for O, and left out for the metals. The nuclear g-factors are 5.586 for ¹H, −0.758 for ¹⁷O, 1.231 for ¹¹⁵In, 1.344 for ⁶⁹Ga and 0.350 for ⁶⁷Zn, from PySCF's table. An atom's spin is that within its own sphere, so the atoms' spins add up to less than one, and H's small sphere holds only about 37% of a neutral H atom's. The spread is the share of the atoms over which the spin lies, by the participation ratio of their spins' sizes. The pattern's standard deviation is that in field of all the ESR lines together, resolved splittings included, from the couplings of all the cell's In, Ga and H, taken as those isotopes, over all directions, at a g of 2 and in a much greater field. It isn't one line's width, and where one nucleus gives most of it, ESR may see separate lines. In, Ga and Zn count as bonded to O within 2.65, 2.35 and 2.5 Å, and to H within 2.45, 2.2 and 2.25, and H to O within 1.3.", "film's_making": "The film is modelled by 8 cubic, periodic and stoichiometric cells of 174 atoms, with no surface and no hydrogen of their own. A learned potential cooled each from a melt, at 10 K/ps from 1,900 to 700 K, at no pressure. r²SCAN relaxed the cells to zero pressure, though a cube keeps a shear stress of about 1 GPa, and aged them: it put a vacancy (neutral, and +2) or a proton at each O, or a hydride beside each metal atom, relaxed, undid that and relaxed again, and kept any form that was over 0.04 eV lower with no O–O or metal–metal bond. A wider search can still find lower ones. A sputtered or ALD film isn't made so, and its structure may differ.", "known_errors": "Such a form is almost never the stable one, and many sites have none. Of about 2,100, 99% lay over the mean of the two neighbouring charges in HSE06, and a neutral H atom by 1.7 to 3.2 eV. In eight small radicals in r²SCAN, each element's largest principal values were on average within 3% of those of PySCF with all electrons. In another, whose spin lies in a p orbital of O, r²SCAN's isotropic part there was 50% too large, and HSE06's 4%. At a Zn with spin in its d shell, the core's term that is left out can exceed the isotropic coupling. In six defects' cells in r²SCAN, four k-points moved the largest isotropic coupling by at most 3%, though in three the gap closed, so a larger cell, which wasn't tried, might not hold the electron so. LAK's and HSE06's values are at r²SCAN's structure, and would differ at their own. No second code has repeated a film.", "lab_check": "Against the largest principal values at ten nuclei, of interstitial Zn in ZnSe, H in CaF₂, muonium in MgO and the radicals ZnH, GaO and InO, HSE06's median miss was 5%, with eight within 30%, which passes our bars of 15% and three quarters. r²SCAN's was 5%, and LAK's 6%. But the only Ga and In among them, in GaO and InO, were 46 and 68% too small in HSE06, 30 and 44% in r²SCAN, and 10 and 12% in LAK. We found no measured coupling of a vacancy, or in a film.", "series": "Hyperfine couplings: pairs of H in oxygen vacancies in amorphous Ga–Zn oxide (Ga:Zn = 5:1)", "cell": {"name": "cell 3, site 162", "atoms_with_no_defect": "Ga60 Zn12 O102", "side_Å": 12.83, "film's_density_g/cm³": 5.2}, "charge": "+1", "hydrogen_is": "one H on metal and a hydroxyl", "metals_about_the_vacant_site_in_the_perfect_film": "Ga3", "atoms_within_4_Å_of_the_defect_or_described_below,_by_their_numbers_in_this_cell,_xyz_in_Å": "the vacant site: -1.01 0.89 -1.96; H 173: 0.00 0.00 0.00; H 174: -0.82 1.19 -2.12; O 165: 0.31 0.90 0.26; Ga 16: 0.10 2.22 -1.18; Ga 57: -2.39 0.77 -3.18; Ga 23: -1.50 -1.15 -1.08; O 96: -0.33 -1.11 -2.75; O 148: -3.03 -0.30 -1.78; Ga 22: 1.40 0.94 1.82; O 161: 0.32 3.36 -2.73; O 126: -3.28 2.30 -2.54; O 77: -1.69 2.14 -4.54; Zn 66: 1.25 -0.16 -3.34; O 75: -1.28 3.31 -0.37; O 105: 2.67 -0.46 1.09; Ga 0: 0.07 2.77 -4.42; O 122: -2.67 -1.23 0.61; Ga 2: -3.02 2.84 -0.83; O 104: 2.37 0.58 -1.87; Ga 5: 3.03 -0.70 -0.70; O 102: 1.19 1.29 -4.70; Zn 71: -1.96 -1.10 2.41; O 113: -3.10 1.55 0.50; O 95: 0.92 -0.14 3.26; Zn 68: -1.79 2.26 1.86; O 94: -0.92 -2.65 1.99; O 91: -2.78 -0.08 -4.76; O 170: -0.04 2.27 2.65; O 162: 1.50 3.28 -0.54; Ga 52: -4.03 -0.02 -0.10; O 159: -1.70 -3.00 -1.37; Ga 56: -3.23 3.46 -4.01; O 135: -1.97 0.70 3.20; Ga 35: -1.33 -3.57 0.42; O 84: 2.79 -2.39 -1.37; O 143: 2.55 2.36 1.87; Ga 44: -2.95 -3.64 -2.62; Zn 62: -4.09 -2.68 1.33; Ga 50: -0.29 -2.78 -3.55", "electrons": "one more than O²⁻, OH⁻, H⁻ and H₂ need", "energy_over_the_mean_of_the_two_neighbouring_charges'_forms_in_HSE06_in_dft,_which_is_positive_if_this_form_is_never_the_stable_one_eV": 0.66, "spin's_spread": {"r²SCAN": 0.027, "LAK": 0.027, "HSE06": 0.024}, "atom_with_the_most_spin_in_its_sphere": {"r²SCAN": "Ga 23", "LAK": "Ga 23", "HSE06": "Ga 23"}, "nuclei,_which_are_any_H_and_the_atoms_with_the_most_spin_or_contact_density": [{"nucleus": "¹H of atom 173", "neighbours_(and_how_many_O_each_metal_has)": "nearest O at 0.989 and 2.92 Å; its O has Ga at 1.90 Å (5 O), Ga at 1.96 Å (4 O)", "spin_in_s,_p_and_d": {"r²SCAN": "-0.002 0.015 0.000", "LAK": "-0.004 0.018 0.000", "HSE06": "-0.002 0.015 0.000"}, "isotropic_coupling_MHz": {"r²SCAN": -10.9, "LAK": -19.0, "HSE06": -14.7}, "principal_values_MHz": {"r²SCAN": [-31.3, 33.5, -35.0], "LAK": [29.7, -41.3, -45.4], "HSE06": [29.9, -35.0, -38.9]}}, {"nucleus": "¹H of atom 174", "neighbours_(and_how_many_O_each_metal_has)": "Ga at 1.67 Å (4 O), Ga at 1.94 Å (4 O); nearest O at 2.43 and 2.52 Å", "spin_in_s,_p_and_d": {"r²SCAN": "0.005 0.000 0.000", "LAK": "0.005 0.000 0.000", "HSE06": "0.005 0.000 0.000"}, "isotropic_coupling_MHz": {"r²SCAN": 21.6, "LAK": 19.4, "HSE06": 17.8}, "principal_values_MHz": {"r²SCAN": [18.6, 19.4, 26.6], "LAK": [16.4, 17.2, 24.6], "HSE06": [14.6, 15.3, 23.4]}}, {"nucleus": "⁶⁹Ga of atom 23", "neighbours": "O at 1.88, 1.88, 2.03 and 2.06 Å; nearest metal Ga at 2.85 Å", "from_the_defect_Å": 2.18, "in_the_perfect_film": "O at 1.88, 1.91, 1.95, 1.96 and 1.98 Å; nearest metal Ga at 2.71 Å", "moved_from_there_Å": 0.44, "spin_in_s,_p_and_d": {"r²SCAN": "0.146 0.107 0.006", "LAK": "0.150 0.107 0.004", "HSE06": "0.155 0.110 0.009"}, "isotropic_coupling_MHz": {"r²SCAN": 2879, "LAK": 2982, "HSE06": 3032}, "principal_values_MHz": {"r²SCAN": [2811, 2814, 3012], "LAK": [2909, 2914, 3124], "HSE06": [2960, 2963, 3171]}}, {"nucleus": "¹⁷O of atom 96", "neighbours_(and_how_many_O_each_metal_has)": "Ga at 1.86 Å (4 O), Zn at 1.94 Å (4 O), Ga at 2.03 Å (4 O)", "from_the_defect_Å": 2.26, "in_the_perfect_film": "Ga at 1.83 Å (4 O), Zn at 1.91 Å (4 O), Ga at 1.91 Å (5 O)", "moved_from_there_Å": 0.44, "spin_in_s,_p_and_d": {"r²SCAN": "0.009 0.067 0.000", "LAK": "0.009 0.071 0.000", "HSE06": "0.010 0.065 0.000"}, "isotropic_coupling_MHz": {"r²SCAN": -86, "LAK": -88, "HSE06": -86}, "principal_values_MHz": {"r²SCAN": [-72, -73, -112], "LAK": [-75, -75, -114], "HSE06": [-72, -73, -112]}}, {"nucleus": "¹⁷O of atom 122", "neighbours_(and_how_many_O_each_metal_has)": "Zn at 1.94 Å (4 O), Ga at 1.96 Å (5 O), Ga at 2.06 Å (4 O), Zn at 2.16 Å (4 O)", "from_the_defect_Å": 3.0, "in_the_perfect_film": "Ga at 1.88 Å (5 O), Zn at 1.91 Å (4 O), Ga at 2.01 Å (5 O)", "moved_from_there_Å": 0.58, "spin_in_s,_p_and_d": {"r²SCAN": "0.009 0.065 0.000", "LAK": "0.009 0.068 0.000", "HSE06": "0.010 0.065 0.000"}, "isotropic_coupling_MHz": {"r²SCAN": -86, "LAK": -86, "HSE06": -86}, "principal_values_MHz": {"r²SCAN": [-72, -73, -112], "LAK": [-73, -74, -112], "HSE06": [-72, -73, -113]}}, {"nucleus": "⁶⁹Ga of atom 44", "neighbours": "O at 1.82, 1.84, 1.85 and 1.88 Å; nearest metal Zn at 2.91 Å", "from_the_defect_Å": 4.97, "in_the_perfect_film": "O at 1.82, 1.83, 1.85 and 1.86 Å; nearest metal Zn at 2.94 Å", "moved_from_there_Å": 0.04, "spin_in_s,_p_and_d": {"r²SCAN": "0.005 0.003 0.001", "LAK": "0.005 0.003 0.001", "HSE06": "0.005 0.004 0.001"}, "isotropic_coupling_MHz": {"r²SCAN": 106, "LAK": 94, "HSE06": 88}, "principal_values_MHz": {"r²SCAN": [103, 104, 111], "LAK": [91, 91, 99], "HSE06": [86, 86, 94]}}, {"nucleus": "⁶⁷Zn of atom 62", "neighbours": "O at 1.96, 1.97, 2.01 and 2.16 Å; nearest metal Zn at 2.86 Å", "from_the_defect_Å": 5.07, "in_the_perfect_film": "O at 1.98, 1.99, 1.99 and 2.03 Å; nearest metal Ga at 3.06 Å", "moved_from_there_Å": 0.41, "spin_in_s,_p_and_d": {"r²SCAN": "0.004 0.002 0.001", "LAK": "0.004 0.002 0.001", "HSE06": "0.004 0.002 0.001"}, "isotropic_coupling_MHz": {"r²SCAN": 19.9, "LAK": 17.6, "HSE06": 15.9}, "principal_values_MHz": {"r²SCAN": [19.3, 19.5, 21.0], "LAK": [17.0, 17.1, 18.8], "HSE06": [15.3, 15.5, 17.0]}}, {"nucleus": "⁶⁹Ga of atom 50", "neighbours": "O at 1.86, 1.86, 1.88 and 1.89 Å; nearest metal Ga at 2.94 Å", "from_the_defect_Å": 4.07, "in_the_perfect_film": "O at 1.83, 1.85, 1.87 and 1.90 Å; nearest metal Ga at 2.96 Å", "moved_from_there_Å": 0.15, "spin_in_s,_p_and_d": {"r²SCAN": "0.002 0.000 0.000", "LAK": "0.002 0.000 0.000", "HSE06": "0.002 0.000 0.000"}, "isotropic_coupling_MHz": {"r²SCAN": 45.1, "LAK": 35.9, "HSE06": 35.2}, "principal_values_MHz": {"r²SCAN": [43.9, 44.3, 47.1], "LAK": [34.7, 34.9, 38.1], "HSE06": [33.8, 34.3, 37.3]}}], "ESR_pattern's_standard_deviation_mT": {"whole": {"r²SCAN": 115.2, "LAK": 119.3, "HSE06": 121.2}, "without_the_nucleus_that_adds_most": {"r²SCAN": 5.7, "LAK": 4.9, "HSE06": 4.5}}, "run_times": ["r²SCAN single point with spin, and hyperfine couplings, in VASP (175 atoms): 1,234 s on 16 vCPUs (Intel Xeon).", "LAK single point with spin, and hyperfine couplings, in VASP (175 atoms): 2,190 s on 16 vCPUs (AMD EPYC).", "HSE06 single point with spin, and hyperfine couplings, in VASP (175 atoms): 3,648 s on 32 vCPUs (Intel Xeon)."]}